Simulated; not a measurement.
{"formula": "YMoN3", "space_group": "Cmcm", "property": "refractive index and optical absorption", "method": {"name": "r²SCAN by independent particles, moved to HSE06's gap, without excitons, local fields, phonons or spin–orbit coupling", "program": "dft", "known_error": "In our tests on 54 crystals with direct gaps over 1.2 eV, it missed the refractive index measured below the gap by 3% on average, while Abbe numbers were about a quarter too high, and absorption near the edge was often only half the measured."}, "notes": ["The onsets share the error of HSE06's gap. In our tests on 150 semiconductors to which it gave 1 to 4 eV, HSE06 missed the measured gap by 0.3 eV on average, and was up to about 1 eV too narrow in ionic ones.", "Coordinates of k are in the reciprocal axes of the conventional cell."], "caution": "Some of these results are doubtful; see the notes after them.", "structure": {"cell": {"a": 3.435, "b": 13.099, "c": 6.018}, "sites": [["Y", "4c", 0, 0.1839, 0.25], ["Mo", "4c", 0, 0.4283, 0.25], ["N", "4c", 0, 0.9964, 0.25], ["N", "8f", 0, 0.3401, 0.0191]], "relaxed_in": "r²SCAN", "starting_structure": "a calculated one from the Alexandria database"}, "values": {"refractive_index_at_long_wavelengths": 2.9, "electronic_permittivity": 8.4, "refractive_index_at_589_nm": 3.25, "refractive_index_at_589_nm_by_polarisation": {"along a": 3.46, "along b": 2.92, "along c": 3.34}, "birefringence_at_long_wavelengths": 0.311, "birefringence_at_589_nm": 0.538, "abbe_number": null, "onset_of_direct_absorption_at_1_per_μm_eV": 1.96, "onset_above_band_gap_eV": 0.43, "onset_of_direct_absorption_at_10_per_μm_eV": 2.9, "direct_absorption_at_589_nm_per_μm": 2.4, "efficiency_of_an_ideal_solar_cell_0.5_μm_thick_by_direct_absorption_percent": 17.8}, "ground_state": {"method": "r²SCAN", "program": "dft", "energy_above_hull_meV_per_atom": 16, "magnetic_order": "none"}, "notes_on_the_results": {"notes": ["Every transition is moved up by 0.63 eV, which makes the least direct gap 1.79 eV, as in HSE06. The band gap in HSE06 is 1.53 eV, and without phonons nothing is absorbed between the two.", "The transition across r²SCAN's least direct gap, at the zone-boundary point k = (0, 1, 0), is forbidden or nearly so: its Kane energy 2|p|²/m is under 0.01 eV. The first transition at that point whose mean Kane energy is 1 eV or more lies 0.82 eV higher.", "Some polarisation reaches 1 per μm at 1.89 eV, and at 2.37 eV all of them do, a spread of 0.48 eV. By axis, it is first reached at 1.89 eV along a, 2.03 eV along b and 2.37 eV along c.", "Up to 9 eV, the mean ε₂, smoothed, has peaks of 9.0 at 3.9 eV, 8.7 at 5.6 eV and 8.9 at 6.9 eV.", "Light of 589 nm lies above the direct gap, so the index there is the real part of a complex one, which we haven't tested and which can change fast with the wavelength. The mean index rises by 0.2640 from 656 to 486 nm, for an Abbe number of 8.5, which doesn't count, since the crystal absorbs at or near those wavelengths.", "Sunlight (AM1.5G) offers 28.1 mA/cm² above the band gap of 1.53 eV, of which a film 500 nm thick on a mirror, with no reflection at its front, absorbs 15.9 by direct transitions. With only the radiative loss of a perfect absorber with that gap, a film's efficiency would be 17.8%.", "The remaining notes are on the crystal's structure and ground state.", "The crystal lies 16 meV per atom above another structure of this formula, one from the Materials Project in space group C2/c.", "At its size, the gap in r²SCAN is typically 20 to 40% too narrow, by our tests, and can be under half the real one."]}, "run_times": {"this_property": ["HSE06 single point with band energies (10 atoms, 144 k-points, bands at 2 k-points): 24 s on 16 vCPUs (AMD EPYC).", "r²SCAN single point with independent-particle optics, 2 runs (10 atoms, 240 k-points): 16 s (1 k-point for the optics, 34 empty bands) and 5.6 min (50 empty bands) on 4 vCPUs (AMD EPYC).", "Together these used 30 vCPU-minutes."]}}